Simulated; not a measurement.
{"formula": "FeRh2Se4", "space_group": "C2/m", "property": "band gap", "method": {"name": "HSE06, without phonons or spin–orbit coupling", "program": "dft", "known_error": "In our tests on 44 magnetic insulators of 3d metals, HSE06 missed the measured gap, mostly an edge of absorption, by 0.7 eV on average, and was usually too wide."}, "notes": ["Whether the gap is direct is judged in the zone of the magnetic cell, which is twice as large as the crystal's primitive cell and folds its bands.", "HSE06 can open a false gap in a magnetic chalcogenide, pnictide or intermetallic compound of V, Cr, Fe, Co or Ni that is really a metal, or make a real gap far too wide: in one of our tests three times the measured one.", "The remaining notes are on the crystal's structure and ground state.", "A non-collinear magnetic order, of which none was calculated, may be lower.", "r²SCAN's large moments can open a gap in a chalcogenide or pnictide of Fe, Co or Ni that is really a metal, as FeSe is, though a real gap may also be over twice as wide.", "r²SCAN can choose the wrong magnetic order, or give one to a crystal that really has none."], "structure": {"cell": {"a": 12.927, "b": 3.718, "c": 6.472, "beta": 120.74}, "sites": [["Fe", "2a", 0, 0, 0], ["Rh", "4i", 0.2559, 0, 0.2649], ["Se", "4i", 0.1329, 0, 0.4599], ["Se", "4i", 0.3676, 0, 0.0354]], "relaxed_in": "r²SCAN", "starting_structure": "a calculated one from the Materials Project"}, "values": {"band_gap_eV": 0.62, "gap_type": "indirect", "least_direct_gap_eV": 1.06}, "ground_state": {"method": "r²SCAN", "program": "dft", "energy_above_hull_meV_per_atom": 41, "band_gap_eV": 0.07, "magnetic_order": "antiferromagnetic"}, "run_times": {"this_property": ["HSE06 single point with band energies (14 atoms, 30 k-points, bands at 9 k-points, spin-polarised): 11 min on 16 vCPUs (Intel Xeon).", "PBEsol+U single point, 2 runs (14 atoms, 12 k-points, spin-polarised): 21 to 26 s each on 4 vCPUs (Intel Xeon).", "PBEsol+U search for the lowest filling of the orbitals (14 atoms, 12 k-points, spin-polarised, light settings): 2.9 min on 4 vCPUs (Intel Xeon).", "HSE06 single point with band energies, with its SCF unconverged, 2 runs (14 atoms, 30 k-points, bands at 9 k-points, spin-polarised): 1.9 to 3.8 min each on 16 vCPUs (AMD EPYC).", "Together these used 4.7 vCPU-hours."]}}